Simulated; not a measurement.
{"what": "The passage of one Ru atom through monolayer 1H-WS₂ with no defect.", "series": ["Metals through monolayer 1H-WS₂ with no defect (the metal changes)", "Ru through openings in monolayer 1H-WS₂ (the opening changes)", "Ru through sheets with no defect (the sheet changes)"], "method": "Plane-wave PAW DFT in our DFT code, with a smooth cutoff about 450 eV, Gaussian smearing of 0.01 eV, a dipole correction and a search for lower electronic states at each minimum and top. Structures, and every value that names no other method, are from r²SCAN+rVV10 on Γ alone, at its own lattice constant. The values of HSE06+rVV10, rev-vdW-DF2, RPBE are single points at those structures, and not their own minima or saddles. HSE06's rVV10 has our DFT code's own fitted damping. RPBE has no dispersion. Each value under energies includes the change that r²SCAN+rVV10 gave on a Γ-centred 3×3 k-mesh. The periodic cell is neutral, with one guest, and the sheet free-standing, with no substrate, metal film or field. Energies are static, with no zero-point or thermal terms, and with collinear spin and no spin–orbit coupling.", "search": "The learned potential PET-MAD-S 1.6 proposed the structures: it dropped the atom on up to ten spots of each face (or of one, where they're alike) and put it at 16 random places in the sheet, all within 2.4 Å of the cell's middle, and relaxed 14 ways through, of which 3 had their minima relaxed in DFT. The minima and tops given here were then relaxed in r²SCAN+rVV10, with every atom free and the cell fixed, the tops by a climbing elastic band. The atom was also dropped on any of the usual sites that those lacked in r²SCAN+rVV10 itself. The path is the lowest over all those hops, which may be joined through copies by symmetry. Hops that looked far lower than the highest weren't climbed. No path was tried on which the atom stays behind in place of one of the sheet's, so a lower route may exist.", "lab_check": "The barriers are unchecked, as we found no measured one for a metal's passage through a known opening. Against related measurements, mostly on supported sheets or bulk crystals, r²SCAN+rVV10 missed two of our marks. Taking a top under the free atom's energy plus 0.3 eV as passable, it gave 4 of 5 reported outcomes (3 of them inferred with DFT's help), but not the only one that was blocked, Au at bilayer silica. For K on graphene it gave a binding 46% (0.46 eV) stronger, and a height just over 7% lower, than those on graphite, against marks of 25% and 7%. It met our marks on 6 bond lengths in graphene's holes (1.2% off on average; 4 are EXAFS fits of N-doped carbon powders) and on adatoms' sites and magnetism (5 of 6 right, but not Co's site).", "known_errors": "The search can miss a lower path or minimum. A second one, with other random starts and twice the effort, moved 5 of 58 random cases' barriers by over 0.1 eV: one down by 0.4 eV (53%), and four up by 8 to 14%. Another learned potential led DFT to a barrier over 0.1 eV lower in 2 of 27 (by 4 to 5%), and to such a deeper minimum in 1 of 28 (by 7% of its binding). Cells about twice as large moved 10 barriers by 0.05 eV on average (1.5% of their mean, but 45% of the smallest), and their binding energies by up to 7%, though the cases that depend most on the k-mesh weren't among them. In 4 cases VASP, on the same structures, differed by up to 0.02 eV in the barrier (at most 8%) and up to 0.13 eV in the binding energy (29% of that one).", "definitions": "A minimum counts if the guest has pulled none of the sheet's atoms from its place, or else only where no other was found. A landing is the lowest such one that an atom dropped from that side relaxed into, which can lie within the sheet, or at which the proposed paths stopped at over 2.1 Å from the middle on that side, if the way from there has the same top. A barrier is the path's top over that landing, so it leaves out the energy to get away again afterwards. The binding energy is the free atom's and the empty sheet's, less that of the deepest minimum that counts, which needn't lie on the path. A height is over the sheet's middle plane, as that lies about the atom. The solid metal is hcp Ru.", "empty_sheet": {"cell": "W27S54", "unstrained_lattice_constant_A": 3.17, "faces_are_alike": true, "widest_straight_channel_radius_to_the_nuclei_A": 1.83, "cell_moment_muB": {"r²SCAN+rVV10": 0.0, "HSE06+rVV10": 0.0, "rev-vdW-DF2": 0.0, "RPBE": 0.0}, "highest_filled_and_lowest_empty_level_from_the_upper_vacuum_eV": {"r²SCAN+rVV10": [-5.95, -3.98], "HSE06+rVV10": [-6.19, -3.83]}}, "free_atom_moment_muB": {"r²SCAN+rVV10": 4.0, "HSE06+rVV10": 4.0, "rev-vdW-DF2": 4.0, "RPBE": 4.0}, "outcome": "In r²SCAN+rVV10 the cell's moment is 2 μB at the upper landing and 0 at the top, so the barrier assumes that the spin changes freely on the way.", "energies": {"barrier_from_above_eV": {"r²SCAN+rVV10": 4.1, "HSE06+rVV10": 4.0, "rev-vdW-DF2": 3.89, "RPBE": 4.42}, "binding_energy_eV": {"r²SCAN+rVV10": 2.53, "HSE06+rVV10": 2.23, "rev-vdW-DF2": 2.87, "RPBE": 1.93}, "top_over_the_free_atom_eV": {"r²SCAN+rVV10": 1.57, "HSE06+rVV10": 1.78, "rev-vdW-DF2": 1.01, "RPBE": 2.49}, "deepest_minimum_over_the_solid_metal_eV": {"r²SCAN+rVV10": 4.14}, "top_over_the_solid_metal_eV": {"r²SCAN+rVV10": 8.24}}, "agreement": {"barrier_from_above": "The 4 functionals span 0.53 eV (13% of r²SCAN+rVV10's value), and agree on the sign.", "binding_energy": "The 4 functionals span 0.94 eV (37% of r²SCAN+rVV10's value), and agree on the sign.", "top_over_the_free_atom": "The 4 functionals span 1.48 eV (94% of r²SCAN+rVV10's value), and agree on the sign."}, "rates": {"about": "log₁₀ of the passages a second of an atom at the upper landing, by Arrhenius's law with an assumed, and not calculated, attempt frequency of 10¹³ per second. It leaves out getting away on the far side, and the atom's leaving by easier ways.", "at_100_C": {"r²SCAN+rVV10": -42.4, "HSE06+rVV10": -41.0, "rev-vdW-DF2": -39.5, "RPBE": -46.7, "spread_in_decades": 7.2}, "at_400_C": {"r²SCAN+rVV10": -17.7, "HSE06+rVV10": -16.9, "rev-vdW-DF2": -16.1, "RPBE": -20.1, "spread_in_decades": 4.0}}, "landing_from_above": {"height_A": 2.72, "nearest_neighbours_A": {"S": [2.25, 2.26, 2.26], "W": [2.71]}, "guest_hirshfeld_moment_muB": 1.39, "guest_bader_charge_e": 0.38, "largest_move_of_a_sheet_atom_A": 0.15, "cell_moment_muB": {"r²SCAN+rVV10": 2.0, "HSE06+rVV10": 2.0, "rev-vdW-DF2": 2.0, "RPBE": 2.0}, "highest_filled_and_lowest_empty_level_from_the_upper_vacuum_eV": {"r²SCAN+rVV10": [-5.02, -4.24], "HSE06+rVV10": [-5.26, -3.9]}}, "top_of_the_path": {"height_A": 0.65, "nearest_neighbours_A": {"S": [2.23, 2.32, 2.33, 2.65], "W": [2.39, 2.59, 2.63]}, "guest_hirshfeld_moment_muB": 0.0, "guest_bader_charge_e": 0.22, "sheet_bonds_opened": ["S–W from 2.41 to 4.22 Å", "S–W from 2.41 to 3.27 Å"], "sheet_bonds_made": ["S–W from 3.98 to 2.59 Å", "S–W from 3.98 to 2.63 Å"], "largest_move_of_a_sheet_atom_A": 1.38, "cell_moment_muB": {"r²SCAN+rVV10": 0.0, "HSE06+rVV10": 0.0, "rev-vdW-DF2": 0.0, "RPBE": 0.0}, "highest_filled_and_lowest_empty_level_from_the_upper_vacuum_eV": {"r²SCAN+rVV10": [-5.1, -4.74], "HSE06+rVV10": [-5.41, -4.58]}, "energy_of_bending_the_sheet_alone_eV": 7.86}, "path": {"about": "From above to below, in r²SCAN+rVV10, without the finer mesh. Energies count from the landing from above, and the images' include the smearing's entropy.", "steps": [{"minimum_eV": 0.0, "height_A": 2.72, "nearest_neighbours_A": {"S": [2.25, 2.26, 2.26], "W": [2.71]}}, {"hop": "not climbed, as it looked far lower than the highest"}, {"minimum_eV": 1.17, "height_A": 1.42, "nearest_neighbours_A": {"W": [2.19, 2.8, 2.8], "S": [2.23, 2.23, 2.7]}}, {"hop": "climbed", "top_eV": 3.99, "images_height_A": [1.42, 1.14, 1.02, 0.65, 0.13, -0.0], "images_eV": [1.17, 2.44, 3.38, 3.99, 3.12, 2.95], "images_cell_moment_muB": [0, 0, 0, 0, 0, 0]}, {"minimum_eV": 2.95, "height_A": -0.0, "nearest_neighbours_A": {"W": [2.26, 2.58, 2.62, 3.19], "S": [2.27, 2.27, 2.46, 2.46]}}, {"hop": "a copy of another by symmetry", "top_eV": 3.99, "images_height_A": [0.0, -0.13, -0.65, -1.02, -1.14, -1.42], "images_eV": [2.95, 3.12, 3.99, 3.38, 2.44, 1.17], "images_cell_moment_muB": [0, 0, 0, 0, 0, 0]}, {"minimum_eV": 1.17, "height_A": -1.42, "nearest_neighbours_A": {"W": [2.19, 2.8, 2.8], "S": [2.23, 2.23, 2.7]}}, {"hop": "not climbed, as it looked far lower than the highest"}, {"minimum_eV": 0.0, "height_A": -2.72, "nearest_neighbours_A": {"S": [2.25, 2.26, 2.26], "W": [2.71]}}], "higher_paths_tops_eV": [4.36]}, "structures": {"about": "Cartesian positions in Å, from r²SCAN+rVV10, of the guest and of 24 of the sheet's atoms about its way.", "cell": [[14.265, 8.236, 0.0], [-14.265, 8.236, 0.0], [0.0, 0.0, 17.0]], "empty": ["W 3.17 1.83 0.00", "W 0.00 1.83 0.00", "S 1.59 0.92 1.56", "S 1.59 0.92 -1.56", "S 0.00 3.66 1.56", "S 0.00 3.66 -1.56", "W -3.17 -3.66 0.00", "S -1.58 -4.58 1.56", "S -1.59 -4.58 -1.56", "W 0.00 -3.66 0.00", "W -1.58 -0.92 0.00", "S 0.00 -1.83 1.56", "S 0.00 -1.83 -1.56", "W 1.59 -0.92 0.00", "S 3.17 -1.83 1.56", "S 3.17 -1.83 -1.56", "W -4.76 -0.92 0.00", "S -3.17 -1.83 1.56", "S -3.17 -1.83 -1.56", "S -4.76 0.92 1.56", "S -4.76 0.92 -1.56", "W -3.17 1.83 0.00", "S -1.58 0.92 1.56", "S -1.58 0.92 -1.56"], "landing_from_above": ["Ru -1.59 -0.91 2.79", "W 3.17 1.83 0.00", "W 0.02 1.83 0.02", "S 1.60 0.92 1.58", "S 1.58 0.91 -1.56", "S 0.01 3.68 1.56", "S 0.00 3.65 -1.56", "W -3.16 -3.68 0.02", "S -1.59 -4.59 1.58", "S -1.59 -4.57 -1.56", "W -0.01 -3.68 0.02", "W -1.59 -0.91 0.08", "S 0.10 -1.89 1.66", "S -0.03 -1.81 -1.51", "W 1.60 -0.90 0.02", "S 3.19 -1.83 1.56", "S 3.16 -1.83 -1.56", "W -4.77 -0.90 0.02", "S -3.27 -1.89 1.66", "S -3.14 -1.81 -1.51", "S -4.77 0.92 1.58", "S -4.75 0.91 -1.56", "W -3.19 1.83 0.02", "S -1.59 1.04 1.66", "S -1.59 0.88 -1.51"], "top_of_the_path": ["Ru -0.67 -0.25 0.79", "W 3.13 1.85 0.05", "W -0.03 2.17 0.13", "S 1.52 0.96 1.65", "S 1.50 0.95 -1.44", "S 0.02 3.95 1.66", "S -0.02 3.79 -1.59", "W -3.59 -3.78 -0.05", "S -1.62 -4.43 1.40", "S -1.61 -4.44 -1.57", "W 0.36 -3.86 -0.06", "W -1.59 -2.29 -0.06", "S 0.32 -2.15 1.71", "S 0.26 -1.94 -1.56", "W 1.75 -0.99 0.09", "S 3.32 -1.90 1.61", "S 3.25 -1.83 -1.57", "W -4.84 -0.88 0.01", "S -3.31 -1.92 1.56", "S -3.32 -1.88 -1.61", "S -4.81 0.92 1.62", "S -4.71 0.95 -1.51", "W -3.25 1.94 0.15", "S -1.60 1.45 1.91", "S -1.55 0.82 -1.06"]}, "run_times": ["relaxation with r²SCAN+rVV10 in our DFT code (3 atoms): 5 s on 8 vCPUs (AMD EPYC).", "starting structures, relaxed by the learned potential PET-MAD-S 1.6 (81 atoms): 47 s on 4 vCPUs (AMD EPYC).", "r²SCAN+rVV10 relaxations in our DFT code, with searches for lower electronic states, 14 runs (81 to 82 atoms): 54 to 470 s each on 16 vCPUs (AMD EPYC).", "a search for resting places and paths, by the learned potential PET-MAD-S 1.6 (82 atoms): 1,928 s on 8 vCPUs (AMD EPYC).", "r²SCAN+rVV10 climbing elastic band in our DFT code, with a search for lower electronic states at its top, 4 runs (82 atoms): 380 to 695 s each on 16 vCPUs (AMD EPYC).", "single points in our DFT code, with searches for lower electronic states, by r²SCAN+rVV10, rev-vdW-DF2, RPBE, 4 runs (1 to 82 atoms): 30 to 530 s each on 16 vCPUs (AMD EPYC).", "HSE06+rVV10 single point in our DFT code, started from r²SCAN+rVV10's, with searches for lower electronic states, 4 runs (1 to 82 atoms): 26 to 43 s each on one H200.", "single points in our DFT code, with searches for lower electronic states, by r²SCAN+rVV10 (81 atoms): 213 s on 16 vCPUs (AMD EPYC).", "r²SCAN+rVV10 relaxation of the solid metal in our DFT code (2 atoms): 10 s on 8 vCPUs (AMD EPYC)."]}